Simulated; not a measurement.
{"formula": "Hf", "space_group": "P6_3/mmc", "property": "relaxed structure and ground state", "method": {"name": "r²SCANh", "program": "dft", "in_general": "The crystal is relaxed with density functional theory in a plane-wave PAW code, using r²SCANh, a hybrid of r²SCAN with a tenth of exact exchange, with spin. DFT starts from a learned potential's guess (PET-MAD or PET-OMat) where that lies near the starting structure, and from the starting structure too where the guess goes far. A few collinear magnetic orders are tried wherever a moment survives, and the relaxation keeps the starting symmetry unless such an order lowers it. All this is at 0 K, for perfectly ordered crystals, without zero-point energy, spin–orbit coupling, a Hubbard U or long-range dispersion forces. Here r²SCAN relaxes each crystal first and searches its magnetic orders. r²SCANh then relaxes it again on a coarser k-mesh, and its energy is corrected to the usual mesh by the change that r²SCAN shows between the two. That leaves an error of about 2 meV per atom in an insulator, and up to 20 in a metal. Where both functionals give a crystal no moments and a gap of over 0.15 eV, and r²SCAN shows that the coarser mesh displaces its structure, that is corrected in the same way."}, "notes": ["r²SCANh began from r²SCAN's result, and ran on a coarser k-mesh. Its energy is corrected to the usual mesh by the change that r²SCAN shows between the two, which in a metal leaves it uncertain by 5 to 20 meV per atom."], "structure": {"cell": {"a": 3.205, "c": 5.063}, "sites": [["Hf", "2c", "1/3", "2/3", 0.25]], "relaxed_in": "r²SCANh", "starting_structure": "a measured one from the Crystallography Open Database", "before_relaxation": {"space_group": "P6_3/mmc", "cell": {"a": 3.196, "c": 5.051}, "sites": [["Hf", "2c", "1/3", "2/3", 0.25]]}}, "values": {"volume_Å3_per_atom": 22.53, "density_g_per_cm3": 13.16, "formation_energy_eV_per_atom": 0.0, "band_gap_eV": 0.0, "magnetic_order": "none"}, "measured": ["Measured at an unlisted temperature: a = 3.196 Å and c = 5.051 Å (Russell, Journal of Applied Physics 24, 232, 1953; COD 1539076). The relaxed volume is 0.8% larger."], "notes_on_the_results": {"notes": ["Relaxed Hf: space group P6_3/mmc, 2 atoms in the primitive cell, 22.53 Å³ per atom, 13.16 g/cm³", "Neighbours: Hf has 12 Hf (6 at 3.14 and 6 at 3.21 Å) [anticuboctahedron].", "Formation energy: 0.000 eV per atom, from hcp Hf (space group P6_3/mmc).", "Magnetism: no moments. No lower state with moments came from a search in r²SCAN.", "r²SCAN had relaxed the crystal to 22.36 Å³ per atom.", "Band gap (r²SCANh): none, so it is a metal."]}, "run_times": {"this_calculation": ["r²SCAN single point, 5 runs (2 atoms): from 2 s (1,152 k-points) to 21 s (1,521 k-points, spin-polarised, light settings) on 4 vCPUs (AMD EPYC), summing to 41 s.", "r²SCAN relaxation, 2 runs (2 atoms): 34 s (2,560 k-points, 5 steps) and 43 s (5,733 k-points, 4 steps) on 4 vCPUs.", "r²SCANh relaxation (2 atoms, 1,152 k-points, 4 steps): 2.9 min on 16 vCPUs (AMD EPYC).", "Together these used 54 vCPU-minutes."]}}